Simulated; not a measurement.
{"formula": "MnNi2AuN", "space_group": "P4/mmm", "property": "relaxed structure and formation energy", "method": {"name": "r²SCAN", "program": "dft", "known_error": "On magnetic metals in our tests, it missed measured formation enthalpies by 0.08 eV per atom and volumes by 2% on average. Its competing phases and elements may have used one too. Put on one zero, their energies agreed within 0.13 meV per atom in nine of ten, but about one magnetic run in fifty ended in another state."}, "notes": ["A learned potential took the relaxation's first steps, and DFT finished it. No distortion of lower symmetry was looked for, except any that an order of spins or orbitals brings, so the crystal may be unstable against one.", "The values with spin–orbit coupling rest on a further run, with no atom moved and the spins started along c. All the others leave it out.", "The hull is built from a list of measured and predicted phases of these elements, in the same method. Most of those were relaxed by a learned potential and then loosely by DFT, which in a few left the potential's cell as it was.", "In our tests the cohesive energies of 22 transition metals missed by 0.4 eV per atom on average, and a compound carries its elements' errors in proportion.", "The states at the Fermi level are averaged over about 0.1 eV.", "Our list of phases has no other structure of this formula, so none was compared.", "r²SCAN can give a metal moments that are too large, or that the real one lacks, and can choose the wrong order."], "structure": {"cell": {"a": 3.844, "c": 3.924}, "sites": [["Mn", "1a", 0, 0, 0], ["Ni", "2e", 0, 0.5, 0.5], ["Au", "1c", 0.5, 0.5, 0], ["N", "1b", 0, 0, 0.5]], "relaxed_in": "r²SCAN", "before_relaxation": {"source": "a calculated one from the Open Quantum Materials Database", "space_group": "P4/mmm", "cell": {"a": 3.885, "c": 3.906}, "sites": [["Mn", "1a", 0, 0, 0], ["Ni", "2e", 0, 0.5, 0.5], ["Au", "1c", 0.5, 0.5, 0], ["N", "1b", 0, 0, 0.5]]}}, "values": {"formation_energy_eV_per_atom": -0.267, "energy_above_hull_meV_per_atom": 0, "cohesive_energy_eV_per_atom": 4.42, "band_gap_eV": 0.0, "states_at_fermi_level_per_eV_per_atom": 0.42, "unenhanced_sommerfeld_coefficient_mJ_per_K2_per_mol_of_atoms": 0.99, "density_g_per_cm3": 10.97, "volume_Å3_per_atom": 11.6, "magnetic_order": "antiferromagnetic", "kind_of_order_is_decided_in_this_method": true, "net_moment_μB_per_formula_unit": 0.0, "formation_energy_with_spin_orbit_eV_per_atom": -0.275, "band_gap_with_spin_orbit_eV": 0.0, "states_at_fermi_level_with_spin_orbit_per_eV_per_atom": 0.41, "dimensions_of_bonding": 3, "is_polar": false, "nearest_neighbours_Å": {"Ni–N": 1.92, "Mn–N": 1.96, "Mn–Au": 2.72}, "neighbours": {"Mn": "2 N at 1.96 Å (180° apart), 4 Au at 2.72 Å and 8 Ni at 2.75 Å", "Ni": "2 N at 1.92 Å (180° apart), 4 Ni at 2.72 Å, 4 Mn at 2.75 Å and 4 Au at 2.75 Å", "Au": "4 Mn at 2.72 Å and 8 Ni at 2.75 Å [cuboctahedron]", "N": "4 Ni at 1.92 Å and 2 Mn at 1.96 Å [NNi₄Mn₂ octahedron]"}, "shortest_distances_of_other_pairs_Å": {"Mn–Mn": 3.84, "Au–Au": 3.84}, "lowest_mixture_of_other_formulas": [{"formula": "NiMn2N2", "space_group": "I4/mmm", "share_of_atoms": 0.4, "formation_energy_eV_per_atom": -0.473, "structure_is_from": "the Materials Project"}, {"formula": "MnAu4", "space_group": "I4/m", "share_of_atoms": 0.2, "formation_energy_eV_per_atom": -0.199, "structure_is_from": "the Materials Project"}, {"formula": "Ni3AuN", "space_group": "Pm-3m", "share_of_atoms": 0.2, "formation_energy_eV_per_atom": -0.044, "structure_is_by_analogy": true}, {"formula": "Ni", "share_of_atoms": 0.2}], "energy_above_that_mixture_meV_per_atom": -29}, "notes_on_the_results": {"notes": ["The formation energy is relative to antiferromagnetic δ-Mn (lower in r²SCAN than its usual form), ferromagnetic fcc Ni, fcc Au and N₂ molecules.", "The relaxed crystal is itself among the listed phases, one from Alexandria."]}, "run_times": {"relaxation_and_ground_state": ["The learned potential PET-OMat, first guess at the structure, which DFT may not use (5 atoms): 10 s on 4 vCPUs (AMD EPYC).", "r²SCAN single point, 13 runs (spin-polarised): from 6 s (5 atoms, 150 k-points) to 26 s (10 atoms, 9×9×9 k-mesh) on 4 vCPUs (AMD EPYC), summing to 2.8 min.", "r²SCAN single point (10 atoms, 800 k-points, spin-polarised): 17 s on 16 vCPUs (AMD EPYC).", "r²SCAN relaxation (5 atoms, 640 k-points, spin-polarised, 6 steps): 18 s on 4 vCPUs (AMD EPYC).", "r²SCAN relaxation, 2 runs (10 atoms, spin-polarised, 5 steps): 14 s (7×7×7 k-mesh) and 22 s (800 k-points) on 16 vCPUs (AMD EPYC).", "r²SCAN single point with band energies (10 atoms, 800 k-points, bands at 330 k-points, spin-polarised): 29 s on 16 vCPUs (AMD EPYC).", "r²SCAN single point with density of states (10 atoms, 160 k-points, 1,280-point k-mesh for the density of states, spin-polarised): 17 s on 16 vCPUs (AMD EPYC).", "r²SCAN+SOC single point with density of states (10 atoms, 160 k-points, 1,280-point k-mesh for the density of states): 2.8 min on 16 vCPUs (AMD EPYC).", "Together these used 84 vCPU-minutes."]}}